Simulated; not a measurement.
{"formula": "RbOs2O6", "space_group": "Fd-3m", "property": "relaxed structure and ground state", "method": {"name": "PBE", "program": "dft", "in_general": "The crystal is relaxed with density functional theory in a plane-wave PAW code, using PBE, a GGA functional, with spin. DFT starts from a learned potential's guess (PET-MAD or PET-OMat) where that lies near the starting structure, and from the starting structure too where the guess goes far. A few collinear magnetic orders are tried wherever a moment survives, and the relaxation keeps the starting symmetry unless such an order lowers it. All this is at 0 K, for perfectly ordered crystals, without zero-point energy, spin–orbit coupling, a Hubbard U or long-range dispersion forces."}, "values": {"volume_Å3_per_atom": 14.77, "density_g_per_cm3": 7.02, "formation_energy_eV_per_atom": -1.227, "band_gap_eV": 0.0, "magnetic_order": "none"}, "structure": {"origin_choice": 2, "cell": {"a": 10.207}, "sites": [["Rb", "8a", 0.125, 0.125, 0.125], ["Os", "16d", 0.5, 0.5, 0.5], ["O", "48f", 0.4354, 0.125, 0.125]], "relaxed_in": "PBE", "starting_structure": "a measured one from the Crystallography Open Database", "before_relaxation": {"space_group": "Fd-3m", "origin_choice": 2, "cell": {"a": 10.114}, "sites": [["Rb", "8a", 0.125, 0.125, 0.125], ["Os", "16d", 0.5, 0.5, 0.5], ["O", "48f", 0.4332, 0.125, 0.125]]}}, "measured": ["Measured at 300 K: a = 10.114 Å (Galati et al., Journal of Materials Chemistry, 2006; COD 7202515). The relaxed volume is 2.8% larger. In the measured cell, the relaxed fractional coordinates put every atom within 0.03 Å of its measured place."], "notes_on_the_results": {"notes": ["Relaxed RbOs₂O₆: space group Fd-3m, 18 atoms in the primitive cell, 14.77 Å³ per atom, 7.02 g/cm³", "Neighbours: Rb has 18 O (6 at 3.17 and 12 at 3.66 Å). Os has 6 O at 1.92 Å [OsO₆ octahedron]. O has 2 Os at 1.92 Å (140° apart) and 3 Rb (1 at 3.17 and 2 at 3.66 Å). The shortest Os–Os distance is 3.61 Å.", "Formation energy: −1.227 eV per atom, from bcc Rb (space group Im-3m), hcp Os (space group P6_3/mmc) and O₂ molecules.", "Magnetism: no moments. No lower state came from starting with parallel or opposed spins.", "Band gap (PBE): none, so it is a metal. The density of states at the Fermi level, averaged over about 0.1 eV, is 0.30 per eV per atom."]}, "run_times": {"this_calculation": ["PBE single point, 9 runs: from 9 s (18 atoms, 4×4×4 k-mesh, spin-polarised, light settings) to 53 s (36 atoms, 32 k-points, spin-polarised, light settings) on 4 vCPUs (Intel Xeon), summing to 4.0 min.", "PBE relaxation (18 atoms, 6×6×6 k-mesh, 5 steps): 44 s on 4 vCPUs (Intel Xeon).", "PBE single point with band energies (18 atoms, 6×6×6 k-mesh, bands at 47 k-points): 34 s on 4 vCPUs (Intel Xeon).", "Together these used 21 vCPU-minutes."]}}